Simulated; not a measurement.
{"formula": "Ba2AuIn3", "space_group": "Cm", "property": "Bader charges", "method": {"name": "r²SCAN, with Bader's analysis of the density", "program": "our DFT code", "known_error": "In our tests on over 100 crystals, our DFT code's and VASP's mean charges of an element differed by 0.01 e in the median, and by about 0.3 e at most, in perchlorates, where our DFT code's match a calculation with all the electrons."}, "notes": ["Sites are numbered by element in the order of the structure's list, and are given only where an element's atoms differ by 0.05 e or more.", "A Bader charge is not an oxidation state: in a salt it's usually smaller, and in an alloy it also counts how the atoms share the space.", "Our own script averages the atoms' charges, and gives any maximum of the density on a bond between two like atoms of a non-metal or metalloid to those atoms.", "Electrons between the atoms, as in an electride, count as an atom's unless the density has a maximum there.", "The values leave out spin–orbit coupling."], "caution": "The crystal's structure or ground state is in some doubt; see the notes after the results.", "values": {"mean_charges_e": {"Ba": 1.21, "Au": -1.15, "In": -0.42}, "charges_of_unlike_sites_e": {"In1": -0.51, "In2": -0.52, "In3": -0.25}, "mean_basin_volumes_Å3": {"Ba": 29.0, "Au": 33.6, "In": 31.7}}, "structure": {"cell": {"a": 11.936, "b": 5.065, "c": 8.398, "beta": 132.63}, "sites": [["Ba", "2a", 0, 0, 0], ["Ba", "2a", 0.0992, 0, 0.6064], ["Au", "2a", 0.3846, 0, 0.5894], ["In", "2a", 0.388, 0, 0.2086], ["In", "2a", 0.7057, 0, 0.0204], ["In", "2a", 0.7246, 0, 0.4076]], "relaxed_in": "r²SCAN", "starting_structure": "a calculated one from the Materials Project"}, "ground_state": {"method": "r²SCAN", "program": "our DFT code", "energy_above_hull_meV_per_atom": 40, "magnetic_order": "ferromagnetic", "kind_of_order_is_decided_in_this_method": false}, "notes_on_the_results": {"notes": ["The remaining notes are on the crystal's structure and ground state.", "The magnetic order is undecided, since no order with opposed spins was tried. DFT often gives a metal weak moments that the real one lacks, so this one's may not be real."]}, "run_times": {"this_property": ["Our DFT code, r²SCAN single point with Bader charges (6 atoms, 500 k-points, spin-polarised): 63 s on 16 vCPUs (AMD EPYC)."]}}